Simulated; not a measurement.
{"formula": "Mg2V2O7", "space_group": "P-1", "property": "thermal expansion", "method": {"name": "the quasi-harmonic approximation to first order (Grüneisen's relation), by finite displacements in r²SCAN", "program": "The DFT code for the forces and stresses, with our own scripts for the phonons and their sums", "known_error": "In our test of r²SCAN on 31 insulators without moments, mostly simple and all bonded in three dimensions, the mean coefficient near 300 K was typically 9% from the measured one, and nine in ten were within 20%, while the seven whose axes were compared, all uniaxial, were typically 1 × 10⁻⁶/K off along an axis and 4 at worst, which a crystal that expands more may exceed."}, "notes": ["The phonons are frozen waves at 4 special wavevectors, in supercells of up to 44 atoms, with the crystal pulled and pushed by up to 0.8%.", "The modes and the stiffness are kept as at 0 K, so above 300 K a real crystal's coefficient usually rises further than these do.", "The listed modes are at the volume of 0 K, and their Grüneisen parameters are for pressure from all sides. A single mode's is less sure than a group's, above all at a low frequency.", "Left out are defects, melting and other changes of phase, and any anharmonicity beyond the modes' shift with strain.", "A mean coefficient is over the directions, and at one temperature unless a range is named. The bulk moduli are Reuss's bound. Those at 0 and 300 K are the static lattice's at those temperatures' volumes, so they have only the softening that comes from swelling. The modes are grouped by frequency, and their Grüneisen parameters are weighted by heat capacity. Those, the thermal pressures and any compliances are at the volume of 0 K with zero-point motion, and the mean coefficient is the thermal pressure over three times the modulus there.", "Wavevectors q are in the reciprocal axes of the conventional cell.", "The remaining notes are on the crystal's structure and ground state.", "A real form can lie above another if it is made at high pressure or temperature. DFT can also misrank two forms, as r²SCAN puts rutile above anatase, and hcp Co above bcc.", "In our tests on thirteen oxides of pentavalent V, the gap in r²SCAN was from 13% narrower than the measured one to 30% wider, and more often wider."], "caution": "Some of these results are doubtful; see the notes after them.", "values": {"mean_linear_expansion_at_300_K_1e-6_per_K": 12.4, "expansion_by_axis_at_300_K_1e-6_per_K": {"a": -0.3, "b": 11.4, "c": 25}, "principal_expansions_at_300_K_1e-6_per_K": [-3.0, 9.4, 31], "mean_linear_expansion_by_temperature_1e-6_per_K": {"100 K": 5.4, "200 K": 10.3, "300 K": 12.4, "400 K": 13.4, "500 K": 13.9, "700 K": 14.4, "1000 K": null, "1300 K": null}, "mean_linear_expansion_from_300_to_1000_K_1e-6_per_K": null, "fully_quasi_harmonic_expansion_at_300_K_1e-6_per_K": null, "mean_gruneisen_parameter_at_300_K": 1.23, "mean_frequency_by_third_of_the_modes_cm-1": {"lowest": 167, "middle": 339, "highest": 721}, "gruneisen_parameter_by_third_of_the_modes": {"lowest": 1.3, "middle": 1.3, "highest": 0.9}, "part_of_mean_expansion_by_third_of_the_modes_1e-6_per_K": {"lowest": 5.8, "middle": 4.8, "highest": 1.7}, "thermal_pressure_at_300_K_MPa_per_K": 3.0, "zero_point_swelling_percent_of_volume": 0.97, "volume_at_300_K_Å3_per_atom": 12.26, "density_at_300_K_g_per_cm3": 3.23, "static_bulk_modulus_GPa": 86, "bulk_modulus_at_0_K_GPa": 82, "bulk_modulus_at_300_K_GPa": 74, "heat_capacity_at_constant_pressure_at_300_K_J_per_K_mol_atoms": 18.3, "specific_heat_at_300_K_J_per_g_K": 0.767, "calculated_wavevectors": [{"at": "q = (0, 0, 1/2)", "percent_of_zone": 25.0, "modes_as_cm-1_and_gruneisen_parameter": [[46, 2.6], [47, 10.0], [61, -0.5], [63, 0.2], [94, 1.1], [105, 1.2], [114, 4.6], [119, -1.7], [135, 2.2], [155, -0.6], [156, 0.5], [171, 1.96], [182, 1.32], [186, 0.92], [196, 2.14], [204, 0.65], [218, 0.38], [219, 1.69], [231, 0.56], [244, 2.29], [247, 1.34], [254, 1.0], [280, 1.35], [283, 1.49], [295, 1.0], [299, 0.97], [304, 2.03], [311, 2.13], [313, 2.28], [327, 0.89], [334, 0.45], [334, 0.4], [343, 0.75], [343, 1.0], [352, 1.31], [354, 0.99], [364, 2.0], [366, 0.79], [372, 1.67], [385, 0.79], [395, 1.06], [396, 1.98], [401, 1.25], [408, 0.83], [414, 1.76], [418, 1.57], [462, 2.33], [463, 1.16], [476, 2.14], [479, 1.13], [537, 1.24], [541, 1.67], [745, -0.42], [751, -0.34], [790, -0.64], [804, -0.27], [812, 0.59], [853, 0.49], [873, -0.01], [877, 0.18], [882, 0.41], [883, 0.5], [898, 0.41], [916, 0.66], [1036, 0.21], [1037, 0.22]]}, {"at": "q = (0, 1/2, 1/2)", "percent_of_zone": 25.0, "modes_as_cm-1_and_gruneisen_parameter": [[95, 1.0], [97, 3.3], [113, 1.4], [115, 0.4], [121, 0.9], [122, 1.8], [135, -0.1], [140, 2.4], [145, 0.4], [146, 1.7], [155, 1.2], [170, 0.92], [179, 0.91], [180, 0.09], [209, 0.98], [220, 1.86], [223, 1.38], [225, 1.31], [230, 1.54], [236, 1.74], [245, 1.97], [252, 1.28], [260, 2.0], [273, 1.15], [274, 1.68], [281, 1.03], [288, 1.13], [301, 1.32], [308, 0.76], [322, 1.41], [322, 1.49], [331, 0.93], [336, 0.09], [346, 1.5], [354, 0.5], [358, 1.48], [364, 0.78], [375, 1.47], [379, 1.22], [383, 0.74], [386, 1.93], [390, 1.41], [397, 1.21], [417, 1.4], [427, 1.11], [440, 1.34], [446, 1.61], [455, 1.21], [456, 2.34], [481, 2.64], [531, 0.55], [536, 1.14], [706, -0.05], [748, 0.05], [778, -0.32], [791, -0.6], [829, 0.12], [849, 0.28], [850, 0.27], [855, -0.06], [870, 0.58], [899, 0.43], [927, 0.49], [933, 0.48], [1014, 0.3], [1032, 0.27]]}, {"at": "q = (1/2, 0, 1/2)", "percent_of_zone": 25.0, "modes_as_cm-1_and_gruneisen_parameter": [[86, 2.4], [96, 3.4], [101, 1.4], [104, 1.3], [119, 0.5], [124, 0.0], [130, -0.8], [135, 0.1], [152, 1.2], [153, 1.4], [158, 1.2], [181, 0.73], [195, 0.96], [201, 2.52], [212, 1.91], [212, 1.44], [219, 0.57], [227, 1.24], [233, 0.7], [238, 0.64], [242, 1.83], [256, 1.45], [257, 1.83], [269, 0.71], [277, 0.93], [278, 0.89], [286, 1.62], [288, 1.49], [297, 1.39], [305, 1.21], [319, 1.74], [334, 1.31], [337, 0.8], [341, 2.16], [348, 0.42], [350, 1.79], [364, 1.58], [374, 0.73], [387, 0.78], [388, 1.06], [389, 1.42], [398, 1.85], [411, 1.07], [414, 2.09], [426, 1.16], [437, 1.18], [456, 1.57], [458, 1.23], [471, 2.21], [476, 1.88], [526, 0.88], [543, 1.04], [711, -0.55], [732, -0.07], [770, -0.33], [794, 0.51], [827, -0.09], [828, 0.19], [840, 0.23], [887, 0.01], [888, 0.37], [898, 0.52], [936, 0.43], [940, 0.53], [999, 0.2], [1017, 0.21]]}, {"at": "q = (1/2, 1/2, 1/2)", "percent_of_zone": 25.0, "modes_as_cm-1_and_gruneisen_parameter": [[71, 5.7], [73, 1.1], [101, 1.6], [107, 2.9], [123, 0.3], [132, 0.4], [141, 3.8], [150, 0.8], [159, -0.3], [163, 0.9], [165, 0.8], [172, 0.45], [190, 0.48], [195, 0.35], [202, 0.36], [205, 3.75], [211, -0.02], [217, 1.02], [217, 0.56], [231, 2.03], [232, 1.19], [252, 0.94], [254, 0.76], [268, 1.46], [270, 2.2], [290, 0.47], [293, 1.12], [312, 1.1], [313, 1.41], [322, 0.98], [326, 1.21], [328, 1.32], [336, 0.94], [339, 1.82], [341, 1.77], [347, 1.83], [356, 1.33], [365, 1.8], [367, 1.05], [388, 1.59], [395, 0.71], [399, 1.48], [403, 1.73], [415, 1.19], [427, 1.27], [435, 1.26], [446, 1.49], [453, 1.0], [465, 2.33], [470, 2.86], [525, 0.41], [535, 0.88], [719, 0.04], [722, -0.62], [784, -0.31], [821, 0.35], [825, 0.35], [843, -0.43], [850, 0.22], [861, 0.3], [889, 0.38], [901, 0.52], [911, 0.33], [929, 0.68], [996, 0.2], [1015, 0.2]]}]}, "measured": ["Measured: density 3.26 g/cm³ (triclinic, calculated from unit cell, X-ray).", "Measured: density 3.1 g/cm³ (triclinic).", "Measured: heat capacity 203.47 J/(mol K), or 18.497 J/(K·mol of atoms) (triclinic, 298 K).", "Measured: heat capacity 203.47 J/(mol K) (triclinic, 298 K).", "Measured: volume 12.13 Å³/atom (diffraction)."], "structure": {"cell": {"a": 4.93, "b": 5.407, "c": 10.593, "alpha": 101.01, "beta": 102.38, "gamma": 98.56}, "sites": [["Mg", "2i", 0.012, 0.2896, 0.084], ["Mg", "2i", 0.0738, 0.2869, 0.5832], ["V", "2i", 0.3575, 0.2905, 0.8634], ["V", "2i", 0.4621, 0.1524, 0.3598], ["O", "2i", 0.1325, 0.4599, 0.7863], ["O", "2i", 0.1925, 0.0784, 0.933], ["O", "2i", 0.2095, 0.0543, 0.4379], ["O", "2i", 0.2642, 0.6147, 0.5402], ["O", "2i", 0.2929, 0.5813, 0.0449], ["O", "2i", 0.317, 0.2636, 0.2345], ["O", "2i", 0.3981, 0.1193, 0.7096]], "relaxed_in": "r²SCAN", "starting_structure": "a measured one from the Crystallography Open Database"}, "ground_state": {"method": "r²SCAN", "program": "dft", "energy_above_hull_meV_per_atom": 9, "magnetic_order": "none"}, "notes_on_the_results": {"notes": ["As a check, a set that samples the zone more coarsely (2 special wavevectors, in supercells of up to 44 atoms) gives a mean coefficient of 12.5 × 10⁻⁶/K and a mean Grüneisen parameter of 1.25, both at 300 K. In one direction the two sets' coefficients differ by up to 1.4 × 10⁻⁶/K. Both sets were chosen from the lattice alone, since none of the learned potentials could guide the choice.", "By 1000 K its length in one direction has changed by over 1.7%, beyond which this first-order theory isn't trusted. At face value, and if the crystal stays solid, its mean coefficients in 10⁻⁶/K are 14.7 at 1000 K, 14.9 at 1300 K and an average of 14.1 from 300 to 1000 K, none of which is counted as a result.", "The full quasi-harmonic approximation, which lets the crystal soften as it swells, gives 16.2 × 10⁻⁶/K, which differs by over 15%, and so isn't counted as a result. In our test on alkali halides it was 30 to 60% above measurement in PBEsol, and 10 to 25% in r²SCAN, while the first-order value was within 10% in both. Here the full approximation takes each frequency as a straight line in the strain. In our test on seven cubic crystals, a fifth to a third of its rise over the first-order value came from that simplification.", "In the coarser set of wavevectors, the Grüneisen parameters of the groups of modes differ by up to 0.04, and their mean frequencies by up to 2%.", "Modes with a negative Grüneisen parameter cancel 2% of what the rest adds to the mean coefficient. In the coarser set that share is 4%.", "In so low a symmetry the expansion's principal directions needn't be the cell's axes. That of the lowest coefficient lies at 18° to a, 84° to b and 86° to c, and that of the highest at 75° to a, 72° to b and 29° to c. At the rate that holds at 300 K, α changes by −0.90°, β changes by +0.38° and γ changes by +0.41° for each 1000 K.", "In DFT the crystal has no imaginary mode at the wavevectors that were calculated for these numbers, at the volume that it has at rest. But in the learned potentials PET-OMAD, PET-MAD and PET-OMat, which relax the structure in place of DFT, the crystal has imaginary modes of 49i, 57i and 56i cm⁻¹ at rest or under a slight strain. None of the distortions that DFT tried, which a separate search in learned potentials chose and which were frozen in with nothing relaxed, lowers its energy by as much as 0.3 meV per atom. If it has a very soft mode after all, so few wavevectors miss what that adds.", "A separate calculation of its harmonic spectrum, by frozen waves, found no imaginary mode at its own wavevectors.", "The remaining notes are on the crystal's structure and ground state.", "The crystal lies 9 meV per atom above another structure of this formula, a measured one (COD 9009746) in space group P2_1/c."]}, "run_times": {"this_property": ["The learned potential PET-OMAD, relaxation, and quasi-harmonic phonons in supercells (22-atom unit cell): 4.6 min on 16 vCPUs (AMD EPYC).", "The learned potential PET-MAD, relaxation, and quasi-harmonic phonons in supercells (22-atom unit cell): 6.2 min on 16 vCPUs (AMD EPYC).", "The learned potential PET-OMat, relaxation, and quasi-harmonic phonons in supercells (22-atom unit cell): 4.4 min on 16 vCPUs (AMD EPYC).", "The learned potential PET-MAD, search for soft phonons and shears in small supercells, with nothing relaxed (22-atom unit cell, 8 irreducible q-points): 87 s on 4 vCPUs (AMD EPYC).", "The learned potential PET-OMat, search for soft phonons and shears in small supercells, with nothing relaxed (22-atom unit cell, 8 irreducible q-points): 58 s on 4 vCPUs (AMD EPYC).", "r²SCAN single point, 1711 runs: from 6 s (22 atoms, 108 k-points) to 71 s (44 atoms, 36 k-points, 551 eV cutoff) on 16 vCPUs, summing to 11 h.", "Together these used 177 vCPU-hours."]}}